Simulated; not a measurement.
{"formula": "PdIn", "space_group": "Pm-3m", "property": "relaxed structure and ground state", "method": {"name": "RPBE", "program": "dft", "in_general": "The crystal is relaxed with density functional theory in a plane-wave PAW code, using RPBE, a GGA functional, with spin. DFT starts from a learned potential's guess (PET-MAD or PET-OMat) where that lies near the starting structure, and from the starting structure too where the guess goes far. A few collinear magnetic orders are tried wherever a moment survives, and the relaxation keeps the starting symmetry unless such an order lowers it. All this is at 0 K, for perfectly ordered crystals, without zero-point energy, spin–orbit coupling, a Hubbard U or long-range dispersion forces."}, "values": {"volume_Å3_per_atom": 18.63, "density_g_per_cm3": 9.86, "formation_energy_eV_per_atom": -0.467, "band_gap_eV": 0.0, "magnetic_order": "none"}, "structure": {"cell": {"a": 3.34}, "sites": [["Pd", "1a", 0, 0, 0], ["In", "1b", 0.5, 0.5, 0.5]], "relaxed_in": "RPBE", "starting_structure": "a calculated one from the Materials Project", "before_relaxation": {"space_group": "Pm-3m", "cell": {"a": 3.272}, "sites": [["Pd", "1a", 0, 0, 0], ["In", "1b", 0.5, 0.5, 0.5]]}}, "notes_on_the_results": {"notes": ["Relaxed PdIn: space group Pm-3m, 2 atoms in the primitive cell, 18.63 Å³ per atom, 9.86 g/cm³", "Neighbours: Pd has 8 In at 2.89 Å and 6 Pd at 3.34 Å. In has 8 Pd at 2.89 Å and 6 In at 3.34 Å.", "Formation energy: −0.467 eV per atom, from fcc Pd (space group Fm-3m, ferromagnetic in RPBE, unlike the real metal) and tetragonal In (space group I4/mmm).", "Magnetism: no moments. No lower state came from starting with parallel spins.", "Band gap (RPBE): none, so it is a metal. The density of states at the Fermi level, averaged over about 0.1 eV, is 0.42 per eV per atom."]}, "run_times": {"this_calculation": ["RPBE single point, 4 runs (2 atoms): from 3 s (256 k-points, spin-polarised) to 4 s (1,458 k-points, spin-polarised, light settings) on 4 vCPUs (AMD EPYC), summing to 14 s.", "RPBE relaxation, 2 runs (2 atoms): 5 s (2,916 k-points, 5 steps) and 6 s (5,488 k-points, 4 steps) on 4 vCPUs (AMD EPYC).", "RPBE single point with band energies (2 atoms, 1,372 k-points, bands at 204 k-points): 4 s on 4 vCPUs (AMD EPYC).", "Together these used 1.9 vCPU-minutes."]}}